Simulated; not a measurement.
{"formula": "La2Ga2Si", "space_group": "Cmcm", "property": "Bader charges", "method": {"name": "r²SCAN, with Bader's analysis of the density", "program": "our DFT code", "known_error": "In our tests on over 100 crystals, our DFT code's and VASP's mean charges of an element differed by 0.01 e in the median, and by about 0.3 e at most, in perchlorates, where our DFT code's match a calculation with all the electrons."}, "notes": ["Sites are numbered by element in the order of the structure's list, and are given only where an element's atoms differ by 0.05 e or more.", "A Bader charge is not an oxidation state: in a salt it's usually smaller, and in an alloy it also counts how the atoms share the space.", "Our own script averages the atoms' charges, and gives any maximum of the density on a bond between two like atoms of a non-metal or metalloid to those atoms.", "Electrons between the atoms, as in an electride, count as an atom's unless the density has a maximum there.", "The remaining notes are on the crystal's structure and ground state.", "r²SCAN can give a metal moments that are too large, or that the real one lacks, and can choose the wrong order."], "caution": "The crystal's structure or ground state is in some doubt; see the notes after the results.", "values": {"mean_charges_e": {"La": 1.34, "Ga": -0.68, "Si": -1.32}, "charges_of_unlike_sites_e": {"La1": 1.43, "La2": 1.25}, "mean_basin_volumes_Å3": {"La": 24.7, "Ga": 22.7, "Si": 28.4}}, "structure": {"cell": {"a": 4.163, "b": 26.423, "c": 4.482}, "sites": [["La", "4c", 0, 0.0732, 0.25], ["La", "4c", 0, 0.7043, 0.25], ["Ga", "4c", 0, 0.3828, 0.25], ["Ga", "4c", 0, 0.4773, 0.25], ["Si", "4c", 0, 0.8295, 0.25]], "relaxed_in": "r²SCAN", "starting_structure": "a calculated one from the Open Quantum Materials Database"}, "ground_state": {"method": "r²SCAN", "program": "our DFT code", "energy_above_hull_meV_per_atom": 9, "magnetic_order": "ferromagnetic", "kind_of_order_is_decided_in_this_method": false}, "notes_on_the_results": {"notes": ["The remaining notes are on the crystal's structure and ground state.", "The magnetic order is undecided, since the lowest states are too close to rank with confidence."]}, "run_times": {"this_property": ["Our DFT code, r²SCAN single point with Bader charges (10 atoms, 480 k-points, spin-polarised): 42 s on 16 vCPUs (AMD EPYC)."]}}